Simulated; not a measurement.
{"formula": "BaYCuTe3", "space_group": "Cmcm", "property": "self-trapping of a carrier as a small polaron", "of": {"carrier": "electron"}, "method": {"name": "r²SCAN+rVV10 supercell at one k-point, searched from several distortions in PBEsol, with the carrier's self-interaction avoided by taking its energy from an orbital of the distorted, neutral cell and its forces from a run with a twentieth of it", "program": "VASP 6.6.1, with our DFT code for the permittivities", "known_error": "In 34 cases in oxides and halides, of which only three were free holes, it agreed with measurement on whether a carrier traps itself."}, "notes": ["A starting distortion around a single atom was calculated for Y, and for no other element.", "Only a few of the crystal's bonds and sites were distorted, so a trap elsewhere isn't ruled out.", "The values leave out spin–orbit coupling.", "The remaining notes are on the crystal's structure and ground state.", "r²SCAN+rVV10 puts Cu's and Ag's filled d levels too high, so such a compound's gap is typically 0.6 to 1.1 eV too narrow, and can close.", "With spin–orbit coupling a gap in r²SCAN+rVV10 is usually too narrow, so it needn't be nearer the real one than the gap without."], "structure": {"cell": {"a": 4.41, "b": 14.79, "c": 11.355}, "sites": [["Ba", "4c", 0, 0.2507, 0.25], ["Y", "4a", 0, 0, 0], ["Cu", "4c", 0, 0.5334, 0.25], ["Te", "4c", 0, 0.9306, 0.25], ["Te", "8f", 0, 0.3625, 0.5613]], "relaxed_in": "r²SCAN+rVV10", "starting_structure": "a measured one from the Crystallography Open Database"}, "values": {"trapping_energy_eV": 0.0}, "ground_state": {"method": "r²SCAN+rVV10", "program": "our DFT code", "energy_above_hull_meV_per_atom": 0, "magnetic_order": "none"}, "notes_on_the_results": {"notes": ["The supercell has 48 atoms, and its images lie 9.9 Å apart. In that cell, at one mean-value k-point, away from Γ, VASP relaxed one starting distortion with PBEsol, in which it never bound the electron, and then that one with r²SCAN+rVV10. In r²SCAN+rVV10, at that k-point, the undistorted cell's lowest empty orbital is 59% on Y, 20% on Ba, 13% on Te and 8% on Cu, counting only what lies within spheres about the atoms, which would miss much of it if it is s-like.", "No self-trapped electron was found. From the likeliest starting structure it spread too far to count as localised in both functionals, even when the forces that it exerts on the atoms were artificially increased. So the trapping energy is given as 0. A large polaron, wider than the cell, isn't ruled out."]}, "run_times": {"this_property": ["Our DFT code, r²SCAN single point, 2 runs (12 atoms): 10 s (24 k-points) and 18 s (120 k-points) on 4 vCPUs (AMD EPYC).", "Our DFT code, r²SCAN single point with band energies (12 atoms, 80 k-points, bands at 82 k-points): 15 s on 16 vCPUs (AMD EPYC).", "Our DFT code, r²SCAN single point with band energies (12 atoms, 80 k-points, bands at 17 k-points): 11 s on 4 vCPUs (AMD EPYC).", "Our DFT code, r²SCAN DFPT Γ-point phonons, permittivity and Born charges with their ground state (12 atoms, 80 k-points, 605-point k-mesh for the density and further k-points of its own for the field's response): 2.7 min on 16 vCPUs (AMD EPYC)."]}}